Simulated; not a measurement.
{"formula": "Na2Si2O5", "space_group": "Pbcn", "property": "relaxed structure and formation energy", "method": {"name": "r²SCAN", "program": "dft", "known_error": "On oxides and halides in our tests, it missed measured formation enthalpies by 0.07 eV per atom and volumes by 1% on average. Its competing phases and elements may have used any of our builds. Put on one zero, their energies agreed within 0.13 meV per atom in nine of ten, but about one magnetic run in fifty ended in another state."}, "notes": ["A learned potential took the relaxation's first steps, and DFT finished it. No distortion of lower symmetry was looked for, except any that an order of spins or orbitals brings, so the crystal may be unstable against one.", "The hull is built from a list of measured and predicted phases of these elements, in the same method. Most of those were relaxed by a learned potential and then loosely by DFT, which in a few left the potential's cell as it was.", "A label such as O1 counts that element's sites, in the structure's order.", "The formation energy is relative to bcc Na, diamond Si and O₂ molecules.", "The gap in r²SCAN is typically 20 to 30% too narrow, by our tests."], "structure": {"cell": {"a": 6.4, "b": 4.878, "c": 15.451}, "sites": [["Na", "8d", 0.0984, 0.2371, 0.0595], ["Si", "8d", 0.1045, 0.2986, 0.8434], ["O", "4c", 0, 0.7608, 0.25], ["O", "8d", 0.0479, 0.2395, 0.5778], ["O", "8d", 0.1767, 0.3774, 0.3481]], "relaxed_in": "r²SCAN", "before_relaxation": {"source": "a calculated one from the Materials Project", "space_group": "Pbcn", "cell": {"a": 6.388, "b": 4.874, "c": 15.427}, "sites": [["Na", "8d", 0.0976, 0.2397, 0.059], ["Si", "8d", 0.1038, 0.2963, 0.8438], ["O", "4c", 0, 0.7628, 0.25], ["O", "8d", 0.0498, 0.2375, 0.5774], ["O", "8d", 0.1769, 0.3798, 0.3488]]}}, "values": {"formation_energy_eV_per_atom": -2.723, "energy_above_hull_meV_per_atom": 0, "cohesive_energy_eV_per_atom": 5.58, "band_gap_eV": 5.18, "gap_is_direct": false, "least_direct_gap_eV": 5.3, "density_g_per_cm3": 2.51, "volume_Å3_per_atom": 13.4, "magnetic_order": "none", "dimensions_of_bonding": 3, "is_polar": false, "nearest_neighbours_Å": {"Si–O": 1.59, "Na–O": 2.28}, "neighbours": {"Na": "5 O at 2.28 to 2.59 Å", "Si": "4 O at 1.59 to 1.65 Å [SiO₄ tetrahedron, angles 105 to 113°]", "O1": "2 Si at 1.62 Å (159° apart)", "O2": "1 Si at 1.59 Å and 4 Na at 2.28 to 2.59 Å", "O3": "2 Si at 1.64 and 1.65 Å (138° apart) and 1 Na at 2.37 Å"}, "shortest_distances_of_other_pairs_Å": {"Na–Si": 3.01, "Si–Si": 3.07, "Na–Na": 3.12}, "lowest_mixture_of_other_formulas": [{"formula": "Na6Si8O19", "space_group": "P2_1/c", "share_of_atoms": 0.733, "formation_energy_eV_per_atom": -2.775, "structure_is_from": "the Materials Project"}, {"formula": "Na2SiO3", "space_group": "Cmc2_1", "share_of_atoms": 0.267, "formation_energy_eV_per_atom": -2.555, "structure_is_from": "the Materials Project"}], "energy_above_that_mixture_meV_per_atom": -7}, "measured": ["Measured: density 2.48 g/cm³ (α, high-temperature orthorhombic).", "Measured: formation enthalpy -589.22 kcal/mol (α, 298 K, form stable above 951 K).", "Measured: formation enthalpy -589.22 kcal/mol, or -2.839 eV/atom (α, 298 K, form stable above 951 K).", "Measured on Na2Si2O5 (P21/c): volume 12.80 Å³/atom (diffraction).", "Measured on Na2Si2O5 (P21/c): volume 13.64 Å³/atom (diffraction).", "Measured on Na2Si2O5 (P21/c): volume 13.09 Å³/atom (diffraction)."], "notes_on_the_results": {"notes": ["Through its 5 O, Na shares edges with 4 Na and 1 Si, and corners with 4 Na (Na–O–Na 107 to 160°) and 4 Si. Through its 4 O, Si shares an edge with 1 Na, and corners with 4 Na and 3 Si (Si–O–Si 138 to 159°).", "Another structure of this formula, a measured one (COD 9011085) in space group P2_1/c, lies 5 meV per atom below the crystal, which counts as a tie, and its volume is about 3% smaller.", "The relaxed crystal is itself among the listed phases, one from the Materials Project, and the Materials Project or the COD lists a sample in its space group.", "No moments survive from a start with parallel spins.", "The band gap is indirect, from a point near k = (0, 0.38, 0) to Γ. The least direct gap lies at Γ. Here k is in the reciprocal axes of the conventional cell."]}, "run_times": {"relaxation_and_ground_state": ["The learned potential PET-MAD, first guess at the structure, which DFT may not use (36 atoms): 16 s on 4 vCPUs (Intel Xeon).", "r²SCAN single point, 2 runs (36 atoms): 11 s (24 k-points, spin-polarised) and 12 s (80 k-points) on 16 vCPUs (AMD EPYC).", "r²SCAN relaxation (36 atoms, 24 k-points, 5 steps): 13 s on 16 vCPUs (AMD EPYC).", "r²SCAN single point with band energies, 2 runs (36 atoms, 24 k-points): 9 s (bands at 11 k-points) and 15 s (bands at 44 k-points) on 16 vCPUs (AMD EPYC).", "Together these used 17 vCPU-minutes."]}}